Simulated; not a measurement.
{"formula": "VSi", "space_group": "P2_13", "property": "optical response and colour of a metal", "method": {"name": "r²SCAN", "program": "dft", "known_error": "In our tests on 21 metals, its reflectance near 633 nm missed the measured one by 4 percentage points in the median, but by 19 to 28 in copper, TiN and AuAl₂, and in an earlier test by 38 in VN."}, "notes": ["The spectrum is that of independent particles, without local fields or spin–orbit coupling. The free electrons' damping isn't calculated, but taken as 0.1 eV. The transitions between bands are smeared by 0.1 eV, and their lifetimes, which would smooth peaks and dips, are left out.", "A reflectance is a flat surface's at normal incidence, and the colour is that of its mirror reflection in daylight. They and ε are means over polarisations. The film is free-standing and has that mean ε, and the sunlight is AM1.5G. The sphere is far smaller than the wavelength, and a value for a range is a mean over photon energy.", "The lowest plasmon is taken as the first energy at which ε₁ rises through zero with an ε₂ under 2, or under 5 if that zero is sharp. The strongest peak of energy loss can lie far higher. Over 8 eV ε₁ often grazes zero, so the plasmon can be many eV wide, and another zero could have counted. Its energy hasn't been tested against measurement."], "structure": {"cell": {"a": 4.711}, "sites": [["V", "4a", 0.1115, 0.1115, 0.1115], ["Si", "4a", 0.4027, 0.4027, 0.4027]], "relaxed_in": "r²SCAN", "starting_structure": "a calculated one from the Open Quantum Materials Database"}, "values": {"unscreened_plasma_energy_of_free_electrons_eV": 3.62, "lowest_plasmon_eV": 20.63, "interband_onset_eV": null, "reflectance_percent": {"450 nm": 50, "550 nm": 49, "633 nm": 52, "650 nm": 53}, "permittivity_at_633_nm": {"ε1": 2.1, "ε2": 20}, "interband_ε2": {"0.5 eV": 54, "0.75 eV": 38, "1 eV": 33, "1.25 eV": 29, "1.5 eV": 27, "2 eV": 19, "3 eV": 14, "5 eV": 9.9}, "colour_CIELAB": {"L*": 76, "a*": 2, "b*": 0, "C*": 2}, "sunlight_absorbed_by_an_opaque_piece_percent": 45, "daylight_through_a_10_nm_film_percent": 24, "absorption_of_a_small_sphere_in_water_um2_per_um3": {"400 to 700 nm": 14, "700 to 1350 nm": 4.8}, "mean_interband_ε2_from_800_to_2500_nm": 34}, "ground_state": {"method": "r²SCAN", "program": "dft", "energy_above_hull_meV_per_atom": 104, "magnetic_order": "none"}, "notes_on_the_results": {"notes": ["The mean ε₁ first rises through zero at 0.70 eV, but with an ε₂ of 42 that is too damped to count as a plasmon. The lowest zero that is sharp, or has little loss, is the plasmon at 20.63 eV.", "Up to 8 eV, the mean ε₂ of the transitions between bands has local peaks of 61 at 0.4 eV and 17 at 6.6 eV. It is already over 1 at 0.3 eV, the lowest energy that is looked at, so no onset is given. A clear window, in which it stays under 1 just above the plasmon, is looked for only where the plasmon lies under 5 eV.", "Between 0.5 and 5 eV, a small sphere of it in water absorbs with its most prominent peak at 3.85 eV, where its cross-section for each volume is 38 μm² per μm³ and ε is 0.84 + 8.6i. The sphere's plasmon needs ε₁ near −3.5 and a small ε₂."]}, "run_times": {"this_property": ["r²SCAN single point with independent-particle optics (8 atoms, 9×9×9 k-mesh, 54 empty bands): 2.7 min on 4 vCPUs (AMD EPYC)."]}}